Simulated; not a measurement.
{"formula": "Ti3V3Au2", "space_group": "R32", "property": "altermagnetism and spin splitting", "method": {"name": "r²SCAN", "program": "dft", "known_error": "Its classing of a given order agreed with a second analysis for all 137 antiferromagnets in our tests, so it is as sure as the calculated order and structure."}, "notes": ["The values leave out spin–orbit coupling.", "The remaining notes are on the crystal's structure and ground state.", "A non-collinear magnetic order, of which none was calculated, may be lower.", "r²SCAN can give a metal moments that are too large, or that the real one lacks, and can choose the wrong order."], "values": {"is_altermagnet": false, "largest_spin_moment_within_a_sphere_μB": 1.48}, "structure": {"cell": {"a": 7.061, "c": 8.669}, "sites": [["Ti", "9d", 0.2573, 0, 0], ["V", "9e", 0.7578, 0, 0.5], ["Au", "6c", 0, 0, 0.2456]], "relaxed_in": "r²SCAN", "starting_structure": "a calculated one from the Open Quantum Materials Database"}, "ground_state": {"method": "r²SCAN", "program": "dft", "energy_above_hull_meV_per_atom": 0, "magnetic_order": "antiferromagnetic"}, "notes_on_the_results": {"notes": ["In the calculated order, spins are parallel out to 2.96 Å, and opposed in all of the V–V pairs at 3.10 Å. The real crystal's pattern can be another.", "It isn't an altermagnet, since a translation takes one spin's atoms to the other's, which makes the two spins' bands the same at every k-point. None of the orders that were searched is one."]}}